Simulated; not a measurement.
{"formula": "Ti2CAs", "space_group": "R3m", "property": "Bader charges", "method": {"name": "r²SCAN, with Bader's analysis of the density", "program": "our DFT code", "known_error": "In our tests on over 100 crystals, our DFT code's and VASP's mean charges of an element differed by 0.01 e in the median, and by about 0.3 e at most, in perchlorates, where our DFT code's match a calculation with all the electrons."}, "notes": ["Sites are numbered by element in the order of the structure's list, and are given only where an element's atoms differ by 0.05 e or more.", "A Bader charge is not an oxidation state: in a salt it's usually smaller, and in an alloy it also counts how the atoms share the space.", "Our own script averages the atoms' charges, and gives any maximum of the density on a bond between two like atoms of a non-metal or metalloid to those atoms.", "Electrons between the atoms, as in an electride, count as an atom's unless the density has a maximum there."], "structure": {"cell": {"a": 3.162, "c": 18.383}, "sites": [["Ti", "3a", 0, 0, 0], ["Ti", "3a", 0, 0, 0.2089], ["C", "3a", 0, 0, 0.6025], ["As", "3a", 0, 0, 0.7723]], "relaxed_in": "r²SCAN", "starting_structure": "a calculated one from the Alexandria database"}, "values": {"mean_charges_e": {"Ti": 1.56, "C": -2.01, "As": -1.1}, "charges_of_unlike_sites_e": {"Ti1": 1.52, "Ti2": 1.59}, "mean_basin_volumes_Å3": {"Ti": 9.3, "C": 13.4, "As": 21.1}}, "ground_state": {"method": "r²SCAN", "program": "our DFT code", "energy_above_hull_meV_per_atom": 78, "magnetic_order": "none"}, "notes_on_the_results": {"notes": ["The remaining notes are on the crystal's structure and ground state.", "Another structure of this formula, one from Alexandria in space group P6_3/mmc, lies 64 meV per atom below the crystal."]}, "run_times": {"this_property": ["Our DFT code, r²SCAN single point with Bader charges (4 atoms, 4,624 k-points): 70 s on 4 vCPUs (Intel Xeon)."]}}